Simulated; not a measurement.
{"formula": "V2RuPd6", "space_group": "C2/m", "property": "Mössbauer parameters", "of": {"nucleus": "99Ru"}, "method": {"name": "r²SCAN", "program": "dft", "known_error": "In our tests its isomer shifts missed 11 measured ones by 0.06 mm/s on average, of a range of 1.9."}, "notes": ["The parameters are for atoms at rest. Velocities are for the γ ray of 89.4 keV. The coupling is eQVzz, for the excited level's tabulated quadrupole moment Q of +231 mb (Stone, IAEA, INDC(NDS)-0833, 2021).", "The hyperfine field rests on the calculated magnetic order, leaves out its orbital and dipolar parts, which can be as large, and isn't given as a value. In our tests on two oxides, with parallel spins, it was 0.9 and 2.9 times the measured one.", "The isomer shift is against Ru metal, from the density at the nucleus by a straight line that is fitted to the measured shifts of 11 sites. Four of those are complex ions, which we calculated in salts of our own choice. We haven't compared this nucleus's calculated couplings with measured ones.", "The gradients are those of the magnetic state, whose order, uneven filling of the orbitals or slight distortion can give a site a gradient or an asymmetry that the structure's symmetry forbids.", "The remaining notes are on the crystal's structure and ground state.", "r²SCAN can give a metal moments that are too large, or that the real one lacks, and can choose the wrong order."], "caution": "The crystal's structure or ground state is in some doubt; see the notes after the results.", "values": {"sites": {"Ru": {"isomer_shift_mm_per_s": -0.11, "quadrupole_coupling_mm_per_s": -0.35, "Vzz_1e21_V_per_m2": -4.53, "asymmetry": 0.01, "Vzz_axis": "along a", "contact_hyperfine_field_T": null}}}, "structure": {"cell": {"a": 11.823, "b": 3.776, "c": 6.159, "beta": 108.55}, "sites": [["V", "4i", 0.4448, 0, 0.6887], ["Ru", "2a", 0, 0, 0], ["Pd", "4i", 0.1058, 0, 0.6612], ["Pd", "4i", 0.2177, 0, 0.3348], ["Pd", "4i", 0.3363, 0, 1.0009]], "relaxed_in": "r²SCAN", "starting_structure": "a calculated one from the Alexandria database"}, "ground_state": {"method": "r²SCAN", "program": "dft", "energy_above_hull_meV_per_atom": 61, "magnetic_order": "ferrimagnetic"}, "notes_on_the_results": {"notes": ["At Ru the calculation gives a contact hyperfine field of +14.1 T, counted as positive along the crystal's net spin moment.", "By Löwdin's projections, Ru's d orbitals hold 7.32 electrons, and dxy + dx²−y² − (dxz + dyz)/2 − dz² is +0.05, with z along the axis of Vzz. These counts move charge from anions to cations, so they compare only between sites with like neighbours, and to about 0.03 electron. A positive imbalance makes Vzz more positive, but uneven p orbitals, which aren't counted, often outweigh it.", "The remaining notes are on the crystal's structure and ground state.", "The ground state leaves out spin–orbit coupling, which is strong on Ru, and can change or remove the moments, and with them the order and any gap."]}, "run_times": {"this_property": ["r²SCAN single point with electric field gradients, 2 runs (9 atoms, spin-polarised): 3.5 min (1,617 k-points) and 6.7 min (3,159 k-points) on 16 vCPUs (AMD EPYC).", "r²SCAN single point (9 atoms, 800 k-points, spin-polarised): 2.5 min on 16 vCPUs (AMD EPYC).", "Together these used 3.4 vCPU-hours."]}}